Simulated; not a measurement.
{"formula": "BaBi2Nb2O9", "space_group": "I4/mmm", "property": "surface energy and band edges", "of": {"face": "(1 1 0)", "terminations": ["O (out of 6 O), with BaBiNb2O3 (out of BaBi2Nb2O3) at 1.39 Å and 6 O at 2.79 Å beneath it as cut", "Bi (out of BaBi2Nb2O3), with 5 O (out of 6 O) at 1.39 Å and BaBi2Nb2O3 at 2.79 Å beneath it as cut"]}, "method": {"name": "r²SCAN on a slab", "program": "dft"}, "notes": ["The cut isn't flat, but goes round some atoms.", "The cut breaks 8.7 Ba–O (2.79 to 2.83 Å), 5.8 Bi–O (2.31 Å) and 5.8 Nb–O (1.98 Å) bonds per nm², besides 8.7 Bi–O (2.93 Å) contacts, for the two new faces together.", "The slab's two sides differ, so its energy and stress are their means, and any pair of numbers is in the order of the terminations.", "The slab is bare and stoichiometric. A learned potential (PET-OMat) chose its cut.", "The values leave out spin–orbit coupling.", "The remaining notes are on the crystal's structure and ground state.", "The gap in r²SCAN is typically 20 to 30% too narrow, by our tests."], "caution": "Some of these results are doubtful; see the notes after them.", "structure": {"cell": {"a": 3.943, "c": 24.663}, "sites": [["Ba", "2a", 0, 0, 0], ["Bi", "4e", 0, 0, 0.2012], ["Nb", "4e", 0, 0, 0.4105], ["O", "2b", 0, 0, 0.5], ["O", "4d", 0, 0.5, 0.25], ["O", "4e", 0, 0, 0.3351], ["O", "8g", 0, 0.5, 0.0822]], "relaxed_in": "r²SCAN", "starting_structure": "a calculated one from the Open Quantum Materials Database", "slab": {"atoms": 84, "thickness_A": 16.7, "surface_cell": {"a": 5.58, "b": 12.64, "gamma": 102.7}}}, "values": {"mean_surface_energy_J_per_m2": null, "ionisation_energy_eV": null, "electron_affinity_eV": null}, "ground_state": {"method": "r²SCAN", "program": "dft", "energy_above_hull_meV_per_atom": 21, "magnetic_order": "none"}, "notes_on_the_results": {"notes": ["As cut, the slab has an electric field inside, from a polar cut or from charge that passes between its sides, and it wasn't relaxed. Another termination of this face needn't have one. Such a field tilts a slab's levels, and makes its energy depend on its thickness. So its figures are unreliable, and none is given as a value.", "The remaining notes are on the crystal's structure and ground state.", "The crystal lies 21 meV per atom above another structure of this formula, one from the Materials Project in space group Cmc2_1."], "on_the_method": {"known_error": "None applies, since it gives no value."}}, "run_times": {"this_property": ["The learned potential PET-OMat, first guess at the structure, which DFT may not use (14 atoms): 7 s on 4 vCPUs (AMD EPYC).", "The learned potential PET-OMat, screening and relaxations of candidate slabs, 4 runs (at most 128 atoms): from 99 s (1 face) to 16 min (13 faces) on 16 vCPUs, summing to 23 min.", "r²SCAN single point, 13 runs: from 52 s (14 atoms, 1,200 k-points) to 11 min (126 atoms, 42 k-points, cell with vacuum) on 16 vCPUs (Intel Xeon), summing to 48 min.", "r²SCAN single point, 4 runs: from 16 s (14 atoms, 72 k-points) to 49 s (56 atoms, 3 k-points, cell with vacuum) on 4 vCPUs (Intel Xeon), summing to 2.0 min.", "r²SCAN relaxation in a fixed cell, 7 runs (cell with vacuum): from 56 s (56 atoms, 6 k-points, 8 steps) to 7.6 min (126 atoms, 20 k-points, 10 steps) on 16 vCPUs (Intel Xeon), summing to 24 min.", "r²SCAN single point with band energies, 3 runs (cell with vacuum): from 3.2 min (112 atoms, 8 k-points, bands at 18 k-points) to 6.5 min (126 atoms, 42 k-points, bands at 15 k-points) on 16 vCPUs (Intel Xeon), summing to 14 min.", "r²SCAN single point with band energies (14 atoms, 49 k-points, bands at 1 k-point): 8 s on 4 vCPUs (Intel Xeon).", "HSE06 single point with band energies (14 atoms, 49 k-points, bands at 2 k-points): 27 s on 16 vCPUs (Intel Xeon).", "HSE06 single point, 2 runs (cell with vacuum): 1.9 min (56 atoms, 3 k-points) and 16 min (84 atoms, 6 k-points) on 16 vCPUs (Intel Xeon).", "Together these used 34 vCPU-hours.", "These runs were for 5 cuts of its faces together."]}}